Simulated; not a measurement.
{"formula": "CaIrZn2", "space_group": "Cmcm", "property": "surface energy and work function", "of": {"face": "(0 0 1)", "termination": "Zn, with CaIr at 1.34 Å beneath it as cut"}, "method": {"name": "r²SCAN on a slab", "program": "dft", "known_error": "In our r²SCAN tests, work functions were 0.2 eV too low on average and up to 0.7 (37 faces of 16 crystals), and five elements' mean surface energies within 21% of measurement; compounds' are untested."}, "notes": ["The surface stress is rough: in our test on one face of a metal, it went from 0.8 to 1.9 N/m with the mesh and the thickness.", "The slab is bare and stoichiometric. A learned potential (PET-OMat) chose its cut and starting positions, from which r²SCAN relaxed it. A reconstruction may have been missed, and no other thickness was tried.", "The values leave out spin–orbit coupling."], "caution": "The crystal's structure or ground state is in some doubt; see the notes after the results.", "structure": {"cell": {"a": 4.176, "b": 10.26, "c": 7.055}, "sites": [["Ca", "4c", 0, 0.066, 0.25], ["Ir", "4c", 0, 0.7827, 0.25], ["Zn", "8f", 0, 0.345, 0.0602]], "relaxed_in": "r²SCAN", "starting_structure": "a calculated one from the Open Quantum Materials Database", "slab": {"atoms": 16, "thickness_A": 14.1, "surface_cell": {"a": 4.18, "b": 5.54, "gamma": 67.9}}}, "values": {"surface_energy_J_per_m2": 0.98, "work_function_eV": 4.04, "tensile_surface_stress_averaged_over_directions_N_per_m": 0.9, "outer_atoms_move_out_from_slab_middle_A": {"Zn": -0.11}}, "ground_state": {"method": "r²SCAN", "program": "dft", "energy_above_hull_meV_per_atom": 66, "magnetic_order": "none"}, "notes_on_the_results": {"notes": ["The cut breaks 18.7 Ca–Zn (3.16 Å), 14.0 Zn–Zn (2.98 to 3.29 Å) and 9.3 Ir–Zn (2.55 Å) bonds per nm², for the two new faces together.", "The remaining notes are on the crystal's structure and ground state.", "The crystal lies 66 meV per atom above another structure of this formula, one built by analogy with a form of CaIrGa₂, in space group Pnma."]}, "run_times": {"this_property": ["The learned potential PET-OMat, first guess at the structure, which DFT may not use (8 atoms): 7 s on 4 vCPUs (Intel Xeon).", "The learned potential PET-OMat, screening and relaxations of candidate slabs, 3 runs (at most 112 atoms): from 34 s (1 face) to 4.1 min (14 faces) on 16 vCPUs, summing to 5.5 min.", "r²SCAN relaxation in a fixed cell, 3 runs (cell with vacuum): from 15 s (16 atoms, 81 k-points, 6 steps) to 37 s (40 atoms, 24 k-points, 5 steps) on 16 vCPUs (AMD EPYC), summing to 76 s.", "r²SCAN single point, 6 runs: from 12 s (8 atoms, 1,352 k-points) to 45 s (8 atoms, 1,536 k-points) on 16 vCPUs, summing to 2.7 min.", "Together these used 2.5 vCPU-hours.", "These runs were for 3 cuts of its faces together."]}}